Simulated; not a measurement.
{"formula": "Y2RuIrGe2", "space_group": "Pmc2_1", "property": "Mössbauer parameters", "of": {"nucleus": "99Ru"}, "method": {"name": "r²SCAN", "program": "dft", "known_error": "In our tests its isomer shifts missed 11 measured ones by 0.06 mm/s on average, of a range of 1.9."}, "notes": ["The parameters are for atoms at rest. Velocities are for the γ ray of 89.4 keV. The coupling is eQVzz, for the excited level's tabulated quadrupole moment Q of +231 mb (Stone, IAEA, INDC(NDS)-0833, 2021).", "The isomer shift is against Ru metal, from the density at the nucleus by a straight line that is fitted to the measured shifts of 11 sites. Four of those are complex ions, which we calculated in salts of our own choice. We haven't compared this nucleus's calculated couplings with measured ones.", "Spin–orbit coupling is left out, which can move the gradients at and beside Ir. In our tests it moved some heavy elements' by next to nothing, and Bi's in Bi₂Se₃ by over half."], "values": {"sites": {"Ru": {"isomer_shift_mm_per_s": -0.4, "quadrupole_coupling_mm_per_s": 0.49, "Vzz_1e21_V_per_m2": 6.29, "asymmetry": 0.61, "Vzz_axis": "towards a neighbouring Ge"}}}, "structure": {"cell": {"a": 4.352, "b": 7.381, "c": 6.97}, "sites": [["Y", "2a", 0, 0.059, 0], ["Y", "2b", 0.5, 0.4415, 0.0129], ["Ru", "2a", 0, 0.312, 0.66], ["Ir", "2b", 0.5, 0.186, 0.3481], ["Ge", "2a", 0, 0.3622, 0.3035], ["Ge", "2b", 0.5, 0.1452, 0.7105]], "relaxed_in": "r²SCAN", "starting_structure": "a guess, made by putting other elements into another crystal's structure, and relaxing or resizing it with learned potentials"}, "ground_state": {"method": "r²SCAN", "program": "dft", "energy_above_hull_meV_per_atom": 15, "magnetic_order": "none"}, "notes_on_the_results": {"notes": ["By Löwdin's projections, Ru's d orbitals hold 7.51 electrons, and dxy + dx²−y² − (dxz + dyz)/2 − dz² is +0.16, with z along the axis of Vzz. These counts move charge from anions to cations, so they compare only between sites with like neighbours, and to about 0.03 electron. A positive imbalance makes Vzz more positive, but uneven p orbitals, which aren't counted, often outweigh it."]}, "run_times": {"this_property": ["r²SCAN single point with electric field gradients, 2 runs (12 atoms): 10 s (400 k-points) and 30 s (840 k-points) on 16 vCPUs (AMD EPYC).", "r²SCAN single point (12 atoms, 400 k-points): 14 s on 16 vCPUs (AMD EPYC).", "Together these used 14 vCPU-minutes."]}}